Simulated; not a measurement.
{"formula": "Sc8Co2Al", "space_group": "C2/m", "property": "orbital make-up of the electronic states", "method": {"name": "r²SCAN, with Löwdin's projections of the states", "program": "our DFT code", "known_error": "In our tests on 61 crystals, our DFT code and VASP agreed within 0.05 eV on a centre and 1 point on a share nine times in ten, but another choice of orbitals often changes a share by 10 to 60% of itself, and typically moves a centre by 0.1 eV, or by 0.3 for an early metal's d and 0.7 for a metal's p."}, "notes": ["Our DFT code projects the states on free atoms' orbitals, made orthogonal by Löwdin's method, and our own script averages over energy, so counts and shares are approximate.", "A shell's centre is the mean energy of the middle 80% of its filled states, over all its element's atoms, and its marks are the means around their 10% and 90% points. Its count includes its share of the bonds, so a formally empty shell has one too.", "Energies are from the Fermi level, and states are counted down to −12 eV, or −17 for Sc 3d and Al 3p. A shell may have gaps between its marks, so its centre is a mean and needn't be a level. Weight in a distant band can pull a mark far out, and the centre too.", "Densities of states are of both spins, and are converged to about 5%, except beside narrow peaks and in dips. Those at the Fermi level are averaged over about 0.1 eV, so beside a steep edge they take in its tail.", "The rest of the states lies in shells that aren't named, such as most elements' outer s, or in no orbital, as between the atoms. Most metals' empty p shells aren't projected on, so their neighbours' counts and shares take in part of that weight.", "The d shell of Sc is wide enough to take in part of the neighbours' states, so its weight in the filled states and at the Fermi level can be too high.", "The remaining notes are on the crystal's structure and ground state.", "r²SCAN puts the magnetic metals Cr, Fe and Co too low in energy beside many of their compounds, so one that has been made can seem unstable, most of all where that element is among its competing phases.", "r²SCAN can give a metal moments that are too large, or that the real one lacks, and can choose the wrong order."], "caution": "The crystal's structure or ground state is in some doubt; see the notes after the results.", "values": {"filled_shells": {"Sc 3d": {"electrons_per_atom": 1.9, "centre_eV": -1.36, "lower_mark_eV": -2.8, "upper_mark_eV": -0.2}, "Co 3d": {"electrons_per_atom": 7.9, "centre_eV": -1.93, "lower_mark_eV": -2.5, "upper_mark_eV": -1.1}, "Al 3p": {"electrons_per_atom": 3.0, "centre_eV": -1.76, "lower_mark_eV": -3.4, "upper_mark_eV": -0.6}}, "states_at_the_fermi_level_per_eV_per_atom": 0.83, "mean_states_per_eV_per_atom_in_ranges_from_the_fermi_level": {"−1.5 to 0 eV": 0.92, "−0.3 to 0 eV": 0.87, "0 to 0.3 eV": 0.79, "0 to 1.5 eV": 1.23}, "shares_at_the_fermi_level_percent": {"Sc 3d": 73, "Co 3d": 8, "Al 3p": 3, "the rest": 15}, "states_at_the_fermi_level_per_eV_per_atom_of_its_element": {"Sc 3d": 0.84, "Co 3d": 0.39, "Al 3p": 0.27}}, "structure": {"cell": {"a": 8.179, "b": 12.222, "c": 4.763, "beta": 103.21}, "sites": [["Sc", "4g", 0, 0.2495, 0], ["Sc", "4i", 0.3811, 0, 0.1954], ["Sc", "8j", 0.1941, 0.131, 0.5748], ["Co", "4h", 0, 0.3121, 0.5], ["Al", "2a", 0, 0, 0]], "relaxed_in": "r²SCAN", "starting_structure": "a calculated one from the Alexandria database"}, "ground_state": {"method": "r²SCAN", "program": "our DFT code", "energy_above_hull_meV_per_atom": 98, "magnetic_order": "antiferromagnetic", "kind_of_order_is_decided_in_this_method": false}, "notes_on_the_results": {"notes": ["Within 1.5 eV of the Fermi level the density of states, per eV and atom and averaged over about 0.1 eV, is highest (1.63) at the upper end of that range. Within 1.5 eV of the Fermi level it is lowest (0.76) at −0.35 eV.", "The remaining notes are on the crystal's structure and ground state.", "The magnetic order is undecided, since the lowest states are too close to rank with confidence."]}, "run_times": {"this_property": ["Our DFT code, r²SCAN single point with density of states (22 atoms, 120 k-points, 756-point k-mesh for the density of states, spin-polarised): 2.0 min on 16 vCPUs (AMD EPYC)."]}}